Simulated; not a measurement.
{"formula": "Ga2VMoO6", "space_group": "C2/c", "property": "phonon spectrum", "method": {"name": "harmonic phonons by finite displacements in r²SCAN+U", "program": "The DFT code for the forces and phonopy 4.13 for the interpolation, with our own scripts for the force constants and sums", "known_error": "In our tests of r²SCAN on magnetic insulators, mostly with a U, the highest optical frequency at Γ, without any longitudinal shift, was typically 1% from the measured one and at worst 35% (17 crystals), and the entropy, which lacks the spins' part, up to 22% too low (4)."}, "notes": ["The force constants are from frozen waves at 8 distinct wavevectors, on a superlattice that is at least 11 Å across.", "Its magnetic state has less symmetry than its space group, as has any distortion that comes with it, which can split modes, and where it makes two kinds of one named point, the softer is listed.", "The LO–TO splitting is from Born charges and ε∞ found by perturbation theory with PBEsol+U, on the crystal as relaxed in PBEsol+U, with a U of 4.38 eV on Mo and 2.4 eV on V, so the longitudinal modes and the highest frequency are less sure than the rest.", "The optical frequencies at Γ are without the shift of the longitudinal modes.", "The sums over the modes are given whether or not the crystal survives to each temperature, and leave out anharmonicity, thermal expansion and the spins' part.", "An instability between the calculated wavevectors could be missed, as could a weak one to a uniform strain.", "The Debye temperature is that of a Debye spectrum with the same mean frequency, and can lie far from the usual one, which rests on the sound waves.", "The dispersion's lines are in the reciprocal axes of the conventional cell, and run from Γ up to the wave that doubles the primitive cell. A point with * is interpolated, which is least sure for the lowest branches, and can make a real mode imaginary. At ζ = 0 the longitudinal modes have their shift for that direction. The moments make some equivalent directions unlike. Each line is only one of those, and its indices don't say which.", "Wavevectors q are in the reciprocal axes of the conventional cell.", "The remaining notes are on the crystal's structure and ground state.", "The gap in r²SCAN+U may be too narrow, but a U on Mo or W can also open a gap in a crystal that is really a metal.", "r²SCAN+U can choose the wrong magnetic order, or give one to a crystal that really has none."], "caution": "The crystal's structure or ground state is in some doubt; see the notes after the results.", "values": {"has_imaginary_modes": false, "highest_frequency_cm-1": 821, "optical_frequencies_at_gamma_cm-1": [93, 99, 125, 130, 138, 157, 175, 179, 187, 196, 196, 198, 198, 218, 225, 237, 238, 248, 261, 272, 298, 300, 325, 325, 330, 333, 345, 358, 359, 368, 368, 375, 411, 423, 425, 425, 434, 440, 462, 463, 465, 499, 534, 551, 572, 620, 627, 635, 647, 655, 710, 724, 750, 751, 777, 797, 803], "highest_longitudinal_frequency_at_gamma_cm-1": 811, "frequencies_at_zone_boundary_cm-1": {"q = (1/2, 1/2, 0)": [55, 73, 87, 92, 106, 136, 136, 151, 155, 171, 177, 180, 197, 200, 216, 216, 217, 223, 229, 257, 259, 274, 286, 289, 296, 304, 316, 320, 325, 342, 349, 357, 369, 374, 382, 410, 410, 416, 436, 439, 453, 457, 476, 490, 516, 544, 549, 574, 629, 630, 653, 659, 676, 717, 746, 750, 776, 791, 801, 810], "q = (1, 0, 0)": [65, 78, 92, 100, 104, 128, 128, 142, 174, 181, 185, 205, 205, 213, 216, 220, 235, 239, 243, 246, 262, 262, 274, 288, 297, 311, 314, 320, 323, 328, 336, 358, 367, 374, 379, 403, 405, 420, 432, 436, 454, 464, 483, 493, 506, 544, 551, 573, 638, 649, 650, 655, 709, 714, 733, 750, 761, 795, 800, 821], "q = (0, 0, 1/2)": [75, 76, 102, 102, 120, 127, 130, 138, 155, 158, 169, 171, 178, 178, 199, 206, 219, 220, 232, 239, 246, 246, 293, 293, 295, 299, 323, 328, 343, 346, 351, 356, 369, 373, 390, 397, 420, 424, 435, 437, 458, 462, 476, 477, 542, 543, 584, 585, 623, 625, 638, 643, 675, 678, 726, 727, 791, 793, 799, 801], "q = (1/2, 1/2, 1/2)": [85, 95, 99, 115, 128, 133, 143, 156, 160, 162, 170, 171, 175, 192, 200, 219, 223, 230, 238, 243, 263, 265, 274, 276, 288, 291, 312, 321, 322, 343, 353, 361, 370, 372, 393, 397, 416, 420, 427, 447, 464, 467, 487, 495, 537, 537, 557, 577, 628, 640, 655, 661, 671, 675, 726, 734, 791, 797, 797, 818], "q = (1, 0, 1/2)": [97, 101, 116, 118, 129, 130, 154, 154, 164, 169, 169, 173, 199, 199, 208, 210, 229, 232, 257, 260, 267, 268, 278, 281, 288, 292, 300, 309, 318, 326, 343, 343, 366, 369, 388, 390, 429, 431, 432, 435, 469, 472, 488, 494, 533, 533, 566, 566, 645, 649, 667, 668, 672, 672, 727, 727, 797, 799, 812, 814]}, "dispersion_cm-1": {"(ζ, 0, 0)": {"ζ = 0": [0, 0, 0, 93, 99, 125, 130, 138, 157, 175, 179, 192, 196, 196, 198, 199, 218, 237, 238, 248, 249, 261, 272, 298, 300, 325, 325, 330, 333, 345, 358, 359, 368, 370, 375, 412, 423, 425, 426, 434, 440, 462, 463, 465, 529, 534, 551, 572, 627, 635, 647, 655, 697, 723, 749, 750, 755, 777, 797, 803], "ζ = 1/2*": [42, 47, 91, 107, 113, 126, 126, 134, 150, 165, 181, 190, 193, 203, 211, 221, 230, 241, 246, 249, 257, 264, 278, 287, 300, 314, 317, 319, 332, 339, 353, 355, 367, 375, 375, 410, 412, 420, 428, 441, 443, 463, 470, 481, 517, 544, 548, 573, 632, 637, 651, 654, 702, 722, 739, 750, 761, 789, 794, 815], "ζ = 1": [65, 78, 92, 100, 104, 128, 128, 142, 174, 181, 185, 205, 205, 213, 216, 220, 235, 239, 243, 246, 262, 262, 274, 288, 297, 311, 314, 320, 323, 328, 336, 358, 367, 374, 379, 403, 405, 420, 432, 436, 454, 464, 483, 493, 506, 544, 551, 573, 638, 649, 650, 655, 709, 714, 733, 750, 761, 795, 800, 821]}, "(0, ζ, 0)": {"ζ = 0": [0, 0, 0, 93, 99, 125, 130, 138, 157, 176, 179, 187, 196, 196, 198, 199, 218, 225, 237, 245, 249, 261, 272, 298, 300, 325, 326, 330, 333, 345, 358, 359, 368, 369, 375, 411, 425, 425, 432, 440, 450, 462, 465, 499, 522, 534, 551, 579, 620, 627, 647, 652, 655, 711, 750, 751, 777, 793, 797, 811], "ζ = 1/2*": [55, 79, 95, 97, 116, 121, 129, 135, 154, 166, 180, 194, 196, 209, 210, 213, 218, 229, 233, 251, 254, 263, 285, 289, 294, 311, 316, 320, 326, 347, 351, 357, 367, 372, 378, 407, 417, 426, 434, 438, 454, 456, 482, 501, 504, 546, 549, 578, 628, 633, 646, 662, 670, 720, 740, 751, 771, 796, 797, 815], "ζ = 1": [65, 78, 92, 100, 104, 128, 128, 142, 174, 181, 185, 205, 205, 213, 216, 220, 235, 239, 243, 246, 262, 262, 274, 288, 297, 311, 314, 320, 323, 328, 336, 358, 367, 374, 379, 403, 405, 420, 432, 436, 454, 464, 483, 493, 506, 544, 551, 573, 638, 649, 650, 655, 709, 714, 733, 750, 761, 795, 800, 821]}, "(0, 0, ζ)": {"ζ = 0": [0, 0, 0, 93, 99, 125, 132, 138, 157, 175, 179, 187, 196, 196, 198, 198, 218, 225, 237, 238, 248, 261, 272, 298, 300, 325, 325, 330, 333, 345, 359, 364, 368, 371, 375, 423, 425, 425, 434, 440, 454, 462, 463, 465, 534, 551, 572, 590, 622, 627, 635, 647, 655, 717, 724, 750, 768, 777, 797, 803], "ζ = 1/4*": [41, 42, 87, 93, 111, 122, 133, 145, 146, 163, 170, 180, 182, 188, 195, 206, 216, 229, 236, 241, 244, 267, 276, 292, 296, 315, 325, 332, 338, 346, 355, 357, 366, 376, 384, 409, 414, 424, 432, 443, 452, 465, 470, 478, 535, 549, 577, 589, 622, 627, 635, 647, 661, 699, 721, 744, 772, 792, 798, 803], "ζ = 1/2": [75, 76, 102, 102, 120, 127, 130, 138, 155, 158, 169, 171, 178, 178, 199, 206, 219, 220, 232, 239, 246, 246, 293, 293, 295, 299, 323, 328, 343, 346, 351, 356, 369, 373, 390, 397, 420, 424, 435, 437, 458, 462, 476, 477, 542, 543, 584, 585, 623, 625, 638, 643, 675, 678, 726, 727, 791, 793, 799, 801]}}, "density_of_states": {"bin_width_cm-1": 50, "percent_of_modes": [0, 4, 9, 10, 10, 10, 9, 8, 8, 6, 4, 3, 4, 5, 3, 5, 3]}, "mean_frequency_cm-1": 382, "mean_frequency_by_element_cm-1": {"Ga": 255, "V": 288, "Mo": 221, "O": 467}, "debye_temperature_of_the_mean_frequency_K": 733, "widest_gap_cm-1": 25, "branch_groups": [{"branches": 48, "range_cm-1": [0, 595], "kinetic_energy_percent": {"O": 52, "Ga": 24, "Mo": 12, "V": 12}}, {"branches": 12, "range_cm-1": [620, 821], "kinetic_energy_percent": {"O": 92}}], "zero_point_energy_meV_per_atom": 71.1, "vibrational_free_energy_meV_per_atom": {"50 K": 71, "100 K": 70, "200 K": 62, "298 K": 47, "600 K": -34, "1000 K": -196}, "vibrational_entropy_J_per_K_mol_atoms": {"50 K": 0.9, "100 K": 3.9, "200 K": 11.3, "298 K": 17.9, "600 K": 32.6, "1000 K": 44.6}, "isochoric_heat_capacity_J_per_K_mol_atoms": {"50 K": 2.2, "100 K": 7.0, "200 K": 14.4, "298 K": 18.5, "600 K": 22.9, "1000 K": 24.2}, "isochoric_specific_heat_at_298_K_J_per_g_K": 0.484, "mean_on_site_force_constant_N_per_m": {"Ga": 372, "V": 290, "Mo": 358, "O": 245}, "rms_displacement_along_one_axis_at_298_K_Å": {"Ga": 0.071, "V": 0.066, "Mo": 0.065, "O": 0.084}, "rms_displacement_along_one_axis_at_0_K_Å": {"Ga": 0.037, "V": 0.038, "Mo": 0.033, "O": 0.055}, "rms_displacement_by_axis_at_298_K_Å": {"Ga": {"a": 0.065, "b": 0.072, "c": 0.076}, "V": {"a": 0.067, "b": 0.066, "c": 0.064}, "Mo": {"a": 0.065, "b": 0.064, "c": 0.068}, "O": {"a": 0.086, "b": 0.086, "c": 0.082}}}, "structure": {"cell": {"a": 10.838, "b": 8.887, "c": 5.553, "beta": 112.55}, "sites": [["Ga", "8f", 0.2086, 0.0864, 0.1925], ["V", "4e", 0, 0.4018, 0.25], ["Mo", "4e", 0, 0.7623, 0.25], ["O", "8f", 0.1074, 0.2574, 0.1627], ["O", "8f", 0.1066, 0.4184, 0.6642], ["O", "8f", 0.1497, 0.0679, 0.8332]], "relaxed_in": "r²SCAN+U (U = 1 eV on V and 2.7 eV on Mo)", "starting_structure": "a calculated one from the Alexandria database"}, "ground_state": {"method": "r²SCAN+U", "program": "dft", "energy_above_hull_meV_per_atom": 92, "magnetic_order": "antiferromagnetic", "kind_of_order_is_decided_in_this_method": false}, "notes_on_the_results": {"notes": ["The zone's boundary is listed only where a wave doubles the cell. The softest mode there has 40% of its kinetic energy on Ga, 23% on Mo, 21% on O and 15% on V.", "The forces are those of its calculated antiferromagnetic order at 0 K.", "The remaining notes are on the crystal's structure and ground state.", "In its magnetic order, a distortion strains the crystal by up to 0.4% and shifts atoms by up to 0.03 Å, which is averaged out in the structure that is given."]}, "run_times": {"this_property": ["r²SCAN+U single point, 271 runs (spin-polarised): from 44 s (40 atoms, 48 k-points) to 6.7 min (80 atoms, 24 k-points) on 16 vCPUs (Intel Xeon), summing to 9.6 h.", "PBEsol+U single point, 3 runs (40 atoms, spin-polarised): from 17 s (24 k-points) to 52 s (84 k-points) on 16 vCPUs (Intel Xeon), summing to 96 s.", "PBEsol+U search for the lowest filling of the orbitals (40 atoms, 6 k-points, spin-polarised, light settings): 4.6 min on 4 vCPUs (Intel Xeon).", "PBEsol+U relaxation (40 atoms, 24 k-points, spin-polarised, 6 steps): 63 s on 16 vCPUs (Intel Xeon).", "PBEsol+U single point with band energies, 3 runs (40 atoms, 84 k-points, spin-polarised): from 88 s (bands at 30 k-points) to 1.8 min (bands at 59 k-points) on 16 vCPUs (Intel Xeon), summing to 5.1 min.", "PBEsol+U DFPT permittivity and Born charges with their ground state (40 atoms, 36 k-points, further k-points of its own for the field's response, spin-polarised): 3.3 min on 16 vCPUs (Intel Xeon).", "phonopy, phonon spectrum and thermal properties from given force constants (20 atoms): 9 s on 4 vCPUs (AMD EPYC).", "phonopy, phonon density of states from given force constants (20 atoms): 4 s on 4 vCPUs (AMD EPYC).", "phonopy, phonon dispersion from given force constants (20 atoms): 2 s on 4 vCPUs (AMD EPYC).", "Together these used 156 vCPU-hours."]}}